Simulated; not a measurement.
{"formula": "Sc2MgZrRh4", "space_group": "R-3m", "property": "optical response and colour of a metal", "method": {"name": "r²SCAN", "program": "dft", "known_error": "In our tests on 21 metals, its reflectance near 633 nm missed the measured one by 4 percentage points in the median, but by 19 to 28 in copper, TiN and AuAl₂, and in an earlier test by 38 in VN."}, "notes": ["The spectrum is that of independent particles, without local fields or spin–orbit coupling. The free electrons' damping isn't calculated, but taken as 0.1 eV. The transitions between bands are smeared by 0.1 eV, and their lifetimes, which would smooth peaks and dips, are left out.", "A reflectance is a flat surface's at normal incidence, and the colour is that of its mirror reflection in daylight. They and ε are means over polarisations. The film is free-standing and has that mean ε, and the sunlight is AM1.5G. The sphere is far smaller than the wavelength, and a value for a range is a mean over photon energy. The dip is the lowest clear local minimum from 390 to 750 nm, and its place is only rough.", "The lowest plasmon is taken as the first energy at which ε₁ rises through zero with an ε₂ under 2, or under 5 if that zero is sharp. The strongest peak of energy loss can lie far higher. Over 8 eV ε₁ often grazes zero, so the plasmon can be many eV wide, and another zero could have counted. Its energy hasn't been tested against measurement."], "values": {"unscreened_plasma_energy_of_free_electrons_eV": 3.92, "least_unscreened_plasma_energy_over_polarisations_eV": 3.76, "polarisation_of_plasmon_and_onset": "none, as they are those of the mean ε", "lowest_plasmon_eV": 11.98, "interband_onset_eV": null, "reflectance_percent": {"450 nm": 36, "550 nm": 41, "633 nm": 54, "650 nm": 56}, "permittivity_at_633_nm": {"ε1": -4.1, "ε2": 12}, "dip_in_reflectance": {"wavelength_nm": 460, "reflectance_percent": 36}, "interband_ε2": {"0.5 eV": 89, "0.75 eV": 49, "1 eV": 39, "1.25 eV": 31, "1.5 eV": 21, "2 eV": 11, "3 eV": 11, "5 eV": 13}, "plasmonic_quality_−ε1/ε2_at_633_nm": 0.35, "colour_CIELAB": {"L*": 71, "a*": 8, "b*": 8, "C*": 12}, "sunlight_absorbed_by_an_opaque_piece_percent": 43, "daylight_through_a_10_nm_film_percent": 41, "width_of_hyperbolic_range_eV": 0.0, "absorption_of_a_small_sphere_in_water_um2_per_um3": {"400 to 700 nm": 18, "700 to 1350 nm": 5.5}, "mean_interband_ε2_from_800_to_2500_nm": 42}, "structure": {"cell": {"a": 4.535, "c": 22.109}, "sites": [["Sc", "6c", 0, 0, 0.2554], ["Mg", "3a", 0, 0, 0], ["Zr", "3b", 0, 0, 0.5], ["Rh", "6c", 0, 0, 0.1268], ["Rh", "6c", 0, 0, 0.3775]], "relaxed_in": "r²SCAN", "starting_structure": "a calculated one from the Alexandria database"}, "ground_state": {"method": "r²SCAN", "program": "dft", "energy_above_hull_meV_per_atom": 13, "magnetic_order": "none"}, "notes_on_the_results": {"notes": ["The free electrons' plasma energy is 3.92 eV (4.0 across c and 3.8 along c). The mean ε₁ first rises through zero at 2.25 eV, but with an ε₂ of 9.5 that is too damped to count as a plasmon. The lowest zero that is sharp, or has little loss, is the plasmon at 11.98 eV.", "Up to 8 eV, the mean ε₂ of the transitions between bands has a local peak of 20 at 4.4 eV. It is already over 1 at 0.3 eV, the lowest energy that is looked at, so no onset is given. A clear window, in which it stays under 1 just above the plasmon, is looked for only where the plasmon lies under 5 eV.", "Between 0.5 and 5 eV, a small sphere of it in water absorbs with its most prominent peak at 2.22 eV, where its cross-section for each volume is 22 μm² per μm³ and ε is −0.31 + 8.8i. By 5 eV that cross-section has risen further, to 40. The sphere's plasmon needs ε₁ near −3.5 and a small ε₂."]}, "run_times": {"this_property": ["r²SCAN single point with independent-particle optics (8 atoms, 500 k-points, 133 bands, k·p interpolation between the k-points): 79 s on 4 vCPUs (AMD EPYC)."]}}